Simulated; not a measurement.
{"material": "amorphous Si₆₆Y₃₄ oxynitride with 58% N", "family": "silicate glasses and oxynitrides", "design": {"base": "Si", "second": "Y", "second_percent": 34, "third": null, "third_percent": 0, "fourth": null, "fourth_percent": 0, "nitrogen": 58}, "nominal_atomic_percent": {"N": 34.02, "O": 24.63, "Si": 27.29, "Y": 14.06}, "method": "One cell of this glass, which learned potentials quenched from the melt and DFT then relaxed. One cell's values scatter about the glass's. Springs kept the hot anions from pairing. So fast a quench leaves more disorder than a real glass has, and the composition may really crystallise or unmix. VASP then calculated the cells in r²SCAN+rVV10 at one k-point, without spin. A cell counts as relaxed if no force is over 0.15 eV/Å. A learned potential proposes how the ions follow a strain or a field, and directions in which it slides are pinned. That can leave one cell's modulus a fifth too high. The moduli are Voigt's averages, an upper bound. Neighbours are counted within 1.32 times the cation's usual distance to its three nearest anions, and their means are over the cations. The mean bond length averages each kind of bond's median. The formation energy is from the elements' crystals and molecules, whose runs had their own cutoff and k-meshes, with no correction. The electrons' responses are plain r²SCAN's. The spectrum is of independent electrons on a finer mesh, with the empty bands raised by HSE06's shift. Tauc's line is fitted where α is 30,000 to 200,000 per cm, and no gap is given where it ends well below the cells' lowest transitions. The index is at 633 nm, from ε∞ in a finite field, with that spectrum's dispersion.", "check_against_measurements": {"summary": "Against measurements on dense films and bulk glasses of oxides and oxynitrides, this method's mean error, and its root-mean-square error in a change, were: density 1% low and 5% (45 cases); Young's modulus 18% low and 21% (29 cases); index 1% high and 3% (34 cases); dielectric constant κ 3% low and 37% (76 cases); Tauc gap 13% low and 23% (31 cases, and 1 with no value). Over amorphous materials of all sorts, they were 1% high and 2% for 50 bond lengths, and 1% high and 13% for 53 coordination numbers. No formation energy or thermal conductivity was compared.", "properties": {"density": {"bar": "met", "least_change_taken_as_resolved": "12%"}, "Young's modulus": {"bar": "missed, with an error in a change of 21% (23% among films), against a bar of 11% and 64% for predicting no change", "least_change_taken_as_resolved": "26%"}, "refractive index": {"bar": "missed, with an error in a change of 4.1% among films, against a bar of 3.5% and 19% for predicting no change", "least_change_taken_as_resolved": "7%"}, "dielectric constant κ": {"bar": "missed, with an error in a change of 37% (45% among films), against a bar of 15% and 90% for predicting no change", "least_change_taken_as_resolved": "45%"}, "Tauc gap": {"bar": "missed, with an error in a change of 23%, against a bar of 9% and 39% for predicting no change", "least_change_taken_as_resolved": "26%"}, "mean bond length": {"bar": "missed, with an error in a change of 2.7% among films, against a bar of 2% and 22% for predicting no change", "least_change_taken_as_resolved": "4%"}, "mean coordination number": {"bar": "missed, with an error in a change of 13% (15% among films), against a bar of 10% and 69% for predicting no change", "least_change_taken_as_resolved": "17%"}}}, "atoms_in_the_cell": {"N": 34, "O": 24, "Si": 27, "Y": 14}, "density_g_per_cm3": 3.775, "youngs_modulus_gpa": 142.94, "mean_coordination": 4.78, "mean_bond_length_angstrom": 1.997, "formation_energy_ev_per_atom": -2.143, "bulk_modulus_gpa": 129.074, "shear_modulus_gpa": 54.332, "failures": [], "structure_from_the_learned_potential": {"cubic_cell_side_angstrom": 10.804, "positions_angstrom": {"N": [[0.565, 10.094, 2.541], [9.604, 1.052, 8.74], [6.628, 8.394, 8.967], [9.153, 2.174, 5.177], [5.871, 9.953, 4.451], [1.208, 1.978, 9.711], [3.657, 0.927, 10.352], [2.684, 5.438, 10.59], [0.723, 2.488, 3.436], [8.99, 9.987, 4.54], [7.414, 2.537, 9.987], [7.027, 7.588, 0.757], [9.685, 6.627, 8.323], [3.848, 3.377, 9.253], [3.818, 4.466, 2.396], [6.984, 5.019, 2.079], [0.997, 5.064, 1.993], [0.297, 8.245, 6.316], [7.507, 7.761, 3.734], [9.535, 4.099, 3.528], [1.852, 4.804, 4.587], [9.142, 9.088, 1.869], [9.262, 6.335, 1.93], [5.518, 3.281, 7.078], [5.352, 4.894, 0.312], [0.749, 7.668, 1.069], [7.569, 8.552, 6.311], [0.112, 10.258, 10.68], [5.91, 10.354, 0.304], [9.13, 5.018, 6.231], [5.892, 2.376, 2.01], [9.881, 3.929, 8.986], [9.372, 1.121, 2.428], [3.455, 9.073, 10.103]], "O": [[9.862, 9.349, 8.337], [8.239, 10.055, 10.344], [3.599, 10.164, 1.829], [2.525, 9.576, 7.291], [0.338, 7.172, 3.718], [4.997, 8.561, 6.888], [6.282, 5.886, 6.316], [2.424, 2.952, 0.893], [3.51, 1.47, 7.459], [7.785, 5.336, 10.129], [4.864, 5.96, 8.803], [0.347, 2.362, 7.099], [0.846, 5.204, 7.323], [2.803, 3.796, 6.688], [9.16, 3.755, 0.874], [3.026, 6.487, 6.496], [3.618, 6.864, 3.602], [4.645, 4.816, 4.839], [0.867, 0.048, 5.778], [3.617, 1.245, 4.62], [2.683, 9.195, 4.844], [6.189, 10.767, 7.554], [7.074, 3.872, 4.882], [1.195, 7.799, 8.887]], "Si": [[3.453, 5.259, 3.832], [5.508, 3.979, 1.81], [4.202, 4.975, 9.886], [8.491, 3.776, 10.102], [8.665, 3.798, 5.178], [2.097, 5.234, 6.289], [4.183, 10.231, 0.24], [3.946, 3.054, 7.554], [10.717, 2.324, 8.659], [10.676, 7.967, 7.922], [10.745, 9.173, 1.163], [9.807, 2.231, 3.63], [8.661, 4.748, 2.13], [6.477, 9.153, 7.476], [1.528, 9.352, 5.983], [0.665, 4.187, 3.454], [7.42, 9.283, 4.67], [0.125, 6.611, 2.235], [2.539, 4.584, 1.246], [2.787, 2.343, 10.168], [9.633, 10.423, 9.572], [6.72, 5.874, 0.563], [10.038, 5.084, 7.639], [8.126, 7.727, 2.142], [6.874, 9.045, 10.501], [5.867, 4.366, 5.867], [9.679, 10.278, 3.036]], "Y": [[2.363, 8.601, 2.803], [5.343, 7.414, 5.004], [1.994, 10.479, 9.209], [0.742, 1.288, 1.334], [7.272, 6.436, 8.146], [4.893, 0.676, 3.042], [4.312, 10.616, 6.121], [5.717, 1.532, 9.058], [9.405, 7.305, 5.186], [0.583, 6.138, 10.141], [1.815, 2.054, 5.476], [7.522, 1.243, 0.961], [9.614, 0.39, 6.49], [3.54, 7.697, 8.401]]}}, "structure_relaxed_by_dft": {"cubic_cell_side_angstrom": 10.799, "positions_angstrom": {"N": [[0.556, 10.076, 2.548], [9.594, 1.052, 8.734], [6.621, 8.381, 8.97], [9.157, 2.157, 5.175], [5.871, 9.966, 4.467], [1.2, 1.972, 9.709], [3.652, 0.932, 10.359], [2.684, 5.426, 10.563], [0.727, 2.484, 3.431], [8.989, 9.975, 4.542], [7.417, 2.54, 9.992], [7.017, 7.583, 0.768], [9.681, 6.629, 8.311], [3.852, 3.369, 9.245], [3.816, 4.463, 2.385], [6.973, 5.003, 2.081], [0.996, 5.068, 1.991], [0.308, 8.23, 6.304], [7.482, 7.765, 3.749], [9.533, 4.089, 3.533], [1.852, 4.804, 4.583], [9.121, 9.083, 1.875], [9.239, 6.335, 1.973], [5.52, 3.272, 7.059], [5.347, 4.892, 0.306], [0.722, 7.661, 1.05], [7.585, 8.571, 6.329], [0.104, 10.257, 10.686], [5.909, 10.348, 0.312], [9.127, 5.007, 6.228], [5.88, 2.365, 1.991], [9.882, 3.935, 8.991], [9.372, 1.117, 2.426], [3.453, 9.075, 10.098]], "O": [[9.896, 9.351, 8.337], [8.237, 10.03, 10.328], [3.597, 10.171, 1.834], [2.523, 9.57, 7.285], [0.352, 7.172, 3.712], [5.001, 8.568, 6.891], [6.288, 5.887, 6.288], [2.413, 2.959, 0.889], [3.491, 1.475, 7.442], [7.783, 5.342, 10.123], [4.866, 5.951, 8.781], [0.344, 2.376, 7.099], [0.856, 5.213, 7.324], [2.81, 3.811, 6.689], [9.159, 3.764, 0.882], [3.04, 6.5, 6.47], [3.609, 6.855, 3.582], [4.649, 4.815, 4.823], [0.862, 0.047, 5.767], [3.614, 1.25, 4.622], [2.686, 9.183, 4.835], [6.184, 10.774, 7.562], [7.08, 3.859, 4.868], [1.204, 7.789, 8.878]], "Si": [[3.447, 5.248, 3.822], [5.498, 3.975, 1.807], [4.205, 4.966, 9.871], [8.496, 3.782, 10.107], [8.669, 3.779, 5.181], [2.101, 5.243, 6.279], [4.181, 10.234, 0.245], [3.948, 3.054, 7.546], [10.707, 2.325, 8.66], [10.678, 7.961, 7.906], [10.725, 9.166, 1.169], [9.808, 2.223, 3.63], [8.65, 4.746, 2.147], [6.481, 9.159, 7.484], [1.53, 9.348, 5.976], [0.666, 4.181, 3.45], [7.414, 9.279, 4.685], [0.116, 6.611, 2.228], [2.534, 4.588, 1.238], [2.78, 2.342, 10.161], [9.629, 10.422, 9.57], [6.711, 5.871, 0.565], [10.038, 5.081, 7.632], [8.105, 7.726, 2.16], [6.866, 9.037, 10.502], [5.87, 4.36, 5.847], [9.666, 10.273, 3.037]], "Y": [[2.365, 8.6, 2.797], [5.295, 7.41, 5.002], [1.972, 10.461, 9.204], [0.765, 1.27, 1.344], [7.256, 6.427, 8.13], [4.9, 0.681, 3.054], [4.32, 10.621, 6.123], [5.717, 1.55, 9.058], [9.41, 7.294, 5.166], [0.589, 6.128, 10.115], [1.816, 2.05, 5.489], [7.52, 1.245, 0.966], [9.601, 0.37, 6.489], [3.547, 7.698, 8.395]]}}, "run_times": ["melt and quench on the learned potential PET-MAD-S 1.6 (with VASP's single points, to correct its pressure), 6 runs (99 to 102 atoms): 5,504 to 9,431 s each on 4 vCPUs (AMD EPYC).", "r²SCAN+rVV10 relaxation in VASP, 6 runs (99 to 102 atoms): 319 to 901 s each on 16 vCPUs (AMD EPYC).", "r²SCAN response to a field in VASP, 4 runs (99 to 102 atoms): 713 to 2,649 s each on 16 vCPUs (AMD EPYC, Intel Xeon).", "r²SCAN+rVV10 force constants in VASP, 4 runs (99 to 102 atoms): 478 to 665 s each on 16 vCPUs (AMD EPYC).", "r²SCAN+rVV10 elastic constants in VASP, 6 runs (99 to 102 atoms): 788 to 1,939 s each on 16 vCPUs (AMD EPYC).", "HSE06 levels in VASP, 4 runs (99 to 102 atoms): 165 to 353 s each on 16 vCPUs (AMD EPYC).", "r²SCAN optical spectrum in VASP, 4 runs (99 to 102 atoms): 395 to 830 s each on 16 vCPUs (AMD EPYC, Intel Xeon)."]}